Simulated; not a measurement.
{"formula": "Sr3Sc2(SeO3)6", "space_group": "R-3c", "property": "electric field gradients and quadrupole couplings", "method": {"name": "r²SCAN", "program": "dft", "known_error": "In our tests on 74 crystals, 83 quadrupole couplings of various elements lay typically 10% from the measured ones, and within 25% four times in five, though small ones can be far off."}, "notes": ["The gradients are for atoms at rest. Vzz is the tensor's principal value of largest size. A coupling is the size of eQVzz/h, for the isotope's tabulated quadrupole moment Q (Stone, IAEA, INDC(NDS)-0833, 2021). A site's number counts its element's sites in the structure's order.", "The remaining notes are on the crystal's structure and ground state.", "The gap in r²SCAN is typically 20 to 30% too narrow, by our tests."], "values": {"sites": {"Sr": {"Vzz_1e21_V_per_m2": 4.82, "asymmetry": 0.66, "isotope": "87Sr", "quadrupole_coupling_size_MHz": 35.6, "highest_NQR_line_MHz": 5.71}, "Sc1": {"Vzz_1e21_V_per_m2": -1.92, "asymmetry": 0.0, "Vzz_axis": "along c", "isotope": "45Sc", "quadrupole_coupling_size_MHz": 10.2, "highest_NQR_line_MHz": 2.18}, "Sc2": {"Vzz_1e21_V_per_m2": -0.35, "asymmetry": 0.0, "Vzz_axis": "along c", "isotope": "45Sc", "quadrupole_coupling_size_MHz": 1.87, "highest_NQR_line_MHz": 0.401}, "Se": {"Vzz_1e21_V_per_m2": -36.1, "asymmetry": 0.16}, "O1": {"Vzz_1e21_V_per_m2": 13.1, "asymmetry": 0.02, "isotope": "17O", "quadrupole_coupling_size_MHz": 8.14, "highest_NQR_line_MHz": 2.44}, "O2": {"Vzz_1e21_V_per_m2": 14.4, "asymmetry": 0.11, "isotope": "17O", "quadrupole_coupling_size_MHz": 8.89, "highest_NQR_line_MHz": 2.66}, "O3": {"Vzz_1e21_V_per_m2": 13.4, "asymmetry": 0.24, "isotope": "17O", "quadrupole_coupling_size_MHz": 8.29, "highest_NQR_line_MHz": 2.46}}}, "structure": {"cell": {"a": 8.906, "c": 40.398}, "sites": [["Sr", "18e", 0.4133, 0, 0.25], ["Sc", "6a", 0, 0, 0.25], ["Sc", "6b", 0, 0, 0], ["Se", "36f", 0.0063, 0.291, 0.8033], ["O", "36f", 0.0464, 0.2063, 0.0313], ["O", "36f", 0.0646, 0.2397, 0.3895], ["O", "36f", 0.102, 0.2198, 0.2188]], "relaxed_in": "r²SCAN", "starting_structure": "a guess, made by putting other elements into another crystal's structure, and relaxing or resizing it with learned potentials"}, "ground_state": {"method": "r²SCAN", "program": "dft", "energy_above_hull_meV_per_atom": 0, "magnetic_order": "none"}, "run_times": {"this_property": ["r²SCAN single point with electric field gradients (58 atoms, 49 k-points): 27 s on 16 vCPUs (Intel Xeon)."]}}